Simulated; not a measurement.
{"formula": "Mg2Ru2In", "space_group": "Cmmm", "property": "orbital make-up of the electronic states", "method": {"name": "r²SCAN, with Löwdin's projections of the states", "program": "our DFT code", "known_error": "In our tests on 61 crystals, our DFT code and VASP agreed within 0.05 eV on a centre and 1 point on a share nine times in ten, but another choice of orbitals often changes a share by 10 to 60% of itself, and typically moves a centre by 0.1 eV, or by 0.3 for an early metal's d and 0.7 for a metal's p."}, "notes": ["Our DFT code projects the states on free atoms' orbitals, made orthogonal by Löwdin's method, and our own script averages over energy, so counts and shares are approximate.", "A shell's centre is the mean energy of the middle 80% of its filled states, over all its element's atoms, and its marks are the means around their 10% and 90% points. Its count includes its share of the bonds, so a formally empty shell has one too.", "Energies are from the Fermi level, and states are counted down to −12 eV, or −17 for In 5s and In 5p. A shell may have gaps between its marks, so its centre is a mean and needn't be a level. Weight in a distant band can pull a mark far out, and the centre too.", "Densities of states are of both spins, and are converged to about 5%, except beside narrow peaks and in dips. Those at the Fermi level are averaged over about 0.1 eV, so beside a steep edge they take in its tail.", "The rest of the states lies in shells that aren't named, such as most elements' outer s, or in no orbital, as between the atoms. Most metals' empty p shells aren't projected on, so their neighbours' counts and shares take in part of that weight.", "These states are calculated without spin–orbit coupling, which would split In 5p."], "caution": "The crystal's structure or ground state is in some doubt; see the notes after the results.", "structure": {"cell": {"a": 2.902, "b": 13.73, "c": 4.576}, "sites": [["Mg", "4i", 0, 0.3466, 0], ["Ru", "4j", 0, 0.1733, 0.5], ["In", "2c", 0.5, 0, 0.5]], "relaxed_in": "r²SCAN", "starting_structure": "a calculated one from the Alexandria database"}, "values": {"filled_shells": {"Ru 4d": {"electrons_per_atom": 7.6, "centre_eV": -2.22, "lower_mark_eV": -4.0, "upper_mark_eV": -0.6}, "In 5s": {"electrons_per_atom": 1.2, "centre_eV": -5.89, "lower_mark_eV": -8.0, "upper_mark_eV": -2.3}, "In 5p": {"electrons_per_atom": 2.5, "centre_eV": -2.9, "lower_mark_eV": -6.1, "upper_mark_eV": -0.7}}, "states_at_the_fermi_level_per_eV_per_atom": 0.35, "mean_states_per_eV_per_atom_in_ranges_from_the_fermi_level": {"−1.5 to 0 eV": 0.88, "−0.3 to 0 eV": 0.38, "0 to 0.3 eV": 0.4, "0 to 1.5 eV": 0.5}, "shares_at_the_fermi_level_percent": {"Ru 4d": 73, "In 5p": 9, "the rest": 18}, "states_at_the_fermi_level_per_eV_per_atom_of_its_element": {"Ru 4d": 0.63, "In 5s": 0.008, "In 5p": 0.15}}, "ground_state": {"method": "r²SCAN", "program": "our DFT code", "energy_above_hull_meV_per_atom": 90, "magnetic_order": "antiferromagnetic"}, "notes_on_the_results": {"notes": ["Within 1.5 eV of the Fermi level the density of states, per eV and atom and averaged over about 0.1 eV, is highest (1.17) at −1.35 eV. Within 1.5 eV of the Fermi level it is lowest (0.30) at −0.10 eV.", "The remaining notes are on the crystal's structure and ground state.", "Only some starts reach its moments, and DFT often gives such a metal moments that the real one lacks, so this one's may not be real."]}, "run_times": {"this_property": ["Our DFT code, r²SCAN single point with density of states (10 atoms, 576 k-points, 3,703-point k-mesh for the density of states, spin-polarised): 89 s on 16 vCPUs (Intel Xeon)."]}}